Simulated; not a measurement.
{"formula": "InGaAs2", "space_group": "P-4m2", "property": "point defect", "of": {"defect": "interstitial As"}, "method": {"name": "HSE06 supercell at one k-point, with the atoms held where r²SCAN+rVV10 left them after a search in PBEsol, and corrected for its size", "program": "VASP 6.6.1, with our DFT code for the band gap and the permittivities, and pydefect 0.10.1 for the correction", "known_error": "This sort of defect wasn't checked systematically, but donors' levels deeper than 0.1 eV were 0.3 eV from measured ones on average, and anion vacancies' 0.5 eV."}, "notes": ["A shallow level's depth isn't the hybrid's own, since the model takes its mass and permittivity from the study in r²SCAN."], "caution": "Some of these results are doubtful; see the notes after them.", "values": {"host_band_gap_eV": 0.7, "stable_charges": [1, 0], "transition_levels": [{"charges": "+1/0", "above_valence_band_eV": 0.7, "below_conduction_band_eV": 0.0, "kind": "shallow donor"}]}, "structure": {"cell": {"a": 4.136, "c": 5.898}, "sites": [["In", "1a", 0, 0, 0], ["Ga", "1c", 0.5, 0.5, 0.5], ["As", "2g", 0, 0.5, 0.2702]], "relaxed_in": "r²SCAN+rVV10", "starting_structure": "a calculated one from the Materials Project"}, "ground_state": {"method": "r²SCAN+rVV10", "program": "our DFT code", "energy_above_hull_meV_per_atom": 23, "magnetic_order": "none"}, "notes_on_the_results": {"notes": ["Charges from +3 to −3 were calculated, in a supercell of 48 atoms whose images lie 11.0 Å apart. There, at one mean-value k-point, away from Γ, VASP relaxed 24 defect structures with PBEsol, and then, with r²SCAN+rVV10, the best at each charge that the defect held. A relaxation stops, often at its first step in the second functional, once it is predicted to gain under 4 meV more in the first or 8 meV in the second, and that gain is counted. One that runs out of steps may have up to 50 meV left. The size correction (after Kumagai and Oba) uses a static permittivity of 14.7 to 15.3 by axis. Across a direct gap of only 0.37 eV that permittivity may be too large, and so the correction too small.", "VASP then ran HSE06 on three of the defect's structures and on the perfect cell, with the atoms held. Those are the states that were stable in r²SCAN or might become so, and the hybrid hasn't tested any other charge. The valence-band top is the perfect cell's highest level, moved by r²SCAN's step from its k-point to the true top, and the gap of 0.7 eV is HSE06's by our DFT code.", "As the Fermi level rises through the gap, the defect's charge goes from +1 to 0. (+1/0) is shallow: no deeper state of its electron was found, and a hydrogen-like model with a calculated band mass of 0.058 free-electron masses binds it by under 0.01 eV. No negative state was found to be stable in the gap (though the crossing (+1/−1) lies only 0.15 eV inside the conduction band).", "Counting from the valence-band top, the study from r²SCAN+rVV10's energies, in the same gap, has (+1/0) at 0.53 eV.", "At a charge of +1, it has 1 Ga at 2.33 Å and 2 As at 2.42 to 2.45 Å, and one Ga atom has moved 1.0 Å away from it.", "Only its likeliest places were calculated, so a lower one may have been missed. With so narrow a gap in r²SCAN the bands are far from parabolic, so the band mass is rough, and so is a shallow level's depth. Only the nearest neighbours are listed, so longer bonds may be left out.", "The remaining notes are on the crystal's structure and ground state.", "Another structure of this formula, one from Alexandria in space group I-42d, lies 15 meV per atom below the crystal.", "In r²SCAN+rVV10, a gap as narrow as this crystal's is often half the real one, or less."]}, "run_times": {"this_property": ["Our DFT code, r²SCAN single point, 2 runs (4 atoms): 5 s (96 k-points) and 10 s (392 k-points) on 4 vCPUs (AMD EPYC).", "Our DFT code, r²SCAN single point with band energies, 4 runs (4 atoms): from 6 s (216 k-points, bands at 3 k-points) to 14 s (216 k-points, bands at 138 k-points) on 4 vCPUs (AMD EPYC), summing to 34 s.", "Our DFT code, HSE06 single point with band energies (4 atoms, 245 k-points, bands at 1 k-point): 33 s on 16 vCPUs (AMD EPYC).", "Our DFT code, r²SCAN DFPT Γ-point phonons, permittivity and Born charges with their ground state (4 atoms, 392 k-points, further k-points of its own for the field's response): 38 s on 16 vCPUs (AMD EPYC).", "pydefect, finite-size charge corrections, 30 runs: 1 to 3 s each on 4 vCPUs, summing to 76 s.", "Its runs, timed or not, include those on the perfect crystal, and the semilocal search for the defect's structures."]}}